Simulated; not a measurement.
{"formula": "Cu2AlTeSe2", "space_group": "Cmc2_1", "property": "electric field gradients and quadrupole couplings", "method": {"name": "r²SCAN", "program": "dft", "known_error": "In our tests on 74 crystals, 83 quadrupole couplings of various elements lay typically 10% from the measured ones, and within 25% four times in five, though small ones can be far off."}, "notes": ["The gradients are for atoms at rest. Vzz is the tensor's principal value of largest size. A coupling is the size of eQVzz/h, for the isotope's tabulated quadrupole moment Q (Stone, IAEA, INDC(NDS)-0833, 2021).", "Spin–orbit coupling is left out, which can move the gradients at and beside Te. In our tests it moved some heavy elements' by next to nothing, and Bi's in Bi₂Se₃ by over half."], "caution": "Some of these results are doubtful; see the notes after them.", "values": {"sites": {"Cu": {"Vzz_1e21_V_per_m2": -1.27, "asymmetry": 0.24, "Vzz_axis": "at 16° to its shortest bond (to Se)", "isotope": "63Cu", "quadrupole_coupling_size_MHz": 6.73, "highest_NQR_line_MHz": 3.4}, "Al": {"Vzz_1e21_V_per_m2": -1.19, "asymmetry": 0.71, "isotope": "27Al", "quadrupole_coupling_size_MHz": 4.21, "highest_NQR_line_MHz": 1.17}, "Te": {"Vzz_1e21_V_per_m2": -14.4, "asymmetry": 0.76}, "Se": {"Vzz_1e21_V_per_m2": 6.54, "asymmetry": 0.59}}}, "structure": {"cell": {"a": 11.913, "b": 6.913, "c": 6.688}, "sites": [["Cu", "8b", 0.1773, 0.1577, 0], ["Al", "4a", 0, 0.3086, 0.4601], ["Te", "4a", 0, 0.3228, 0.8563], ["Se", "8b", 0.172, 0.1597, 0.356]], "relaxed_in": "r²SCAN", "starting_structure": "a calculated one from the Alexandria database"}, "ground_state": {"method": "r²SCAN", "program": "dft", "energy_above_hull_meV_per_atom": 83, "magnetic_order": "none"}, "notes_on_the_results": {"notes": ["At Cu, a coarser mesh of k-points changes the gradient by 8%.", "By Löwdin's projections, Cu's d orbitals hold 9.73 electrons, and dxy + dx²−y² − (dxz + dyz)/2 − dz² is 0.00, with z along the axis of Vzz. These counts move charge from anions to cations, so they compare only between sites with like neighbours, and to about 0.03 electron. A positive imbalance makes Vzz more positive, but uneven p orbitals, which aren't counted, often outweigh it.", "At Al, Te and Se, a coarser mesh of k-points may change the gradient by up to a quarter, or by 0.04 × 10²¹ V/m² where it is small."]}, "run_times": {"this_property": ["r²SCAN single point with electric field gradients (12 atoms, 672 k-points): 54 s on 16 vCPUs (Intel Xeon).", "r²SCAN single point with electric field gradients (12 atoms, 300 k-points): 33 s on 4 vCPUs (AMD EPYC).", "r²SCAN single point (12 atoms, 300 k-points): 46 s on 4 vCPUs (AMD EPYC).", "Together these used 20 vCPU-minutes."]}}